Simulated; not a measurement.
{"formula": "YOF", "space_group": "R-3m", "property": "electronic permittivity and Born charges", "method": {"name": "HSE06 perturbation theory, with the ions held, on the structure from r²SCAN", "program": "dft", "known_error": "In our tests of HSE06 on 19 crystals without moments, the electronic permittivity was typically 2% from the measured one, and at worst 35% too low."}, "notes": ["The indices and the reflectance, at normal incidence, hold well below the gap and above the vibrations, and the polarisability is by Clausius and Mossotti's relation. A single permittivity is a mean over directions, and the single index and the reflectance follow from the mean electronic permittivity. The principal indices are listed lowest first, and the birefringence is their spread.", "Tensors have x along a and y in the plane of a and b, and a Born tensor is that of the atom at its site's listed position, with a row for each direction of the field.", "The structure's stability wasn't tested in HSE06.", "The remaining notes are on the crystal's structure and ground state.", "The gap in r²SCAN is typically 20 to 30% too narrow, by our tests."], "values": {"electronic_permittivity": 3.09, "refractive_index": 1.76, "principal_refractive_indices": [1.721, 1.778, 1.778], "birefringence": 0.057, "reflectance_below_the_gap": 0.076, "electronic_polarisability_Å3_per_formula_unit": 3.86, "electronic_permittivity_tensor": [[3.16, 0, 0], [0, 3.16, 0], [0, 0, 2.96]], "born_charges_e": [{"site": "Y", "mean": 3.65, "tensor": [[3.72, 0, 0], [0, 3.72, 0], [0, 0, 3.51]]}, {"site": "O", "mean": -2.22, "tensor": [[-2.39, 0, 0], [0, -2.39, 0], [0, 0, -1.88]]}, {"site": "F", "mean": -1.42, "tensor": [[-1.32, 0, 0], [0, -1.32, 0], [0, 0, -1.63]]}]}, "measured": ["Measured on YOF (orthorhombic): refractive index 1.76 (at 589 nm)."], "structure": {"cell": {"a": 3.797, "c": 18.904}, "sites": [["Y", "6c", 0, 0, 0.2415], ["O", "6c", 0, 0, 0.1213], ["F", "6c", 0, 0, 0.3695]], "relaxed_in": "r²SCAN", "starting_structure": "a measured one from the Crystallography Open Database"}, "ground_state": {"method": "r²SCAN", "program": "dft", "energy_above_hull_meV_per_atom": 0, "magnetic_order": "none"}, "run_times": {"this_property": ["HSE06 single point (6 atoms, 32 k-points): 7 s on 16 vCPUs (AMD EPYC).", "HSE06 DFPT permittivity and Born charges with their ground state (6 atoms, 32 k-points, 32-point k-mesh for the field's response in a reduced basis, 48-point k-mesh for the exact exchange in that response): 6.5 min on 16 vCPUs (AMD EPYC).", "Together these used 1.8 vCPU-hours."]}}